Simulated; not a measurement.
{"formula": "KAsF6", "space_group": "R-3m", "property": "doping limits", "method": {"name": "r²SCAN supercells of the charged native defects, at one k-point, corrected for their size, and set against HSE06's band edges", "program": "VASP 6.6.1, with our DFT code for the band edges and the permittivity, and pydefect 0.10.1 for the correction", "known_error": "Where two crystals' limits differed by 0.75 eV or more, the one with the lower value had reached the higher measured carrier density in 26 of 26 p-type pairs, mostly against three oxides, and 36 of 47 n-type ones, and in wide gaps the limits can be too hopeful by 0.7 eV or more."}, "notes": ["The limits are from vacancies of K, As and F; the vacancy of a whole AsF₆ ion; interstitial K, As and F; the antisites F on K, F on As, K on F, As on F and As on K. Net charges are in brackets, with any spin. With its electrons paired, each is taken at its usual charges, or, if it has none, at growing charges of both signs, up to one that is too great for it, and beyond 4 only as far as its ions' full charges lead. Unpaired electrons are tried where one of those states has a level for them. A listed state needn't be the defect's stable one anywhere in the gap, and at a high charge may include carriers that the host traps beside it. No molecular ion was calculated as an interstitial. The supercell has 64 atoms, and its images lie 9.8 Å apart. There, at one mean-value k-point, away from Γ, VASP relaxed 60 defect structures with PBEsol, and then, with r²SCAN, each defect's best at each charge that it held. A relaxation stops, often at its first step in the second functional, once it is predicted to gain under 4 meV more in the first or 8 meV in the second, and that gain is counted. One that runs out of steps may have up to 50 meV left. The size correction (after Kumagai and Oba) uses a static permittivity of 4.6 to 5.3 by axis.", "A limit is the Fermi level at which the first of these native defects costs nothing, and says nothing of whether a dopant dissolves or is shallow. The growth may be as rich in F as the element is at 0 K, and isn't limited by the hot gas.", "Aligned by the mean electrostatic potential, HSE06's valence-band top lies 1.17 eV below r²SCAN's, and its conduction-band bottom 0.51 eV above r²SCAN's, whose gap is 6.28 eV with the supercell's settings. HSE06 can make a gap this wide too narrow, and both limits too hopeful. In our tests the limits were up to 0.7 eV too hopeful in main-group oxides and nitrides, and the gaps fell shortest in salts, while those of titanates and a tantalate were about right. The chemical potentials are bounded by the crystal's competing phases, calculated in our DFT code with r²SCAN at 0 K. Any lower form of its own formula is ignored.", "The remaining notes are on the crystal's structure and ground state.", "A measured crystal that otherwise matches it is reported with a distortion to a lower symmetry, which the calculated one lacks.", "The gap of a halide in r²SCAN is typically 25 to 35% too narrow, by our tests."], "caution": "Some of these results are doubtful; see the notes after them.", "values": {"host_band_gap_eV": 7.96, "p_type_limit_above_valence_band_eV": null, "n_type_limit_below_conduction_band_eV": null, "growth_for_these_limits": "the best for each doping", "are_only_lower_bounds": true}, "structure": {"cell": {"a": 7.376, "c": 7.153}, "sites": [["K", "3a", 0, 0, 0], ["As", "3b", 0, 0, 0.5], ["F", "18h", 0.1104, 0.8896, 0.6424]], "relaxed_in": "r²SCAN", "starting_structure": "a calculated one from the Materials Project"}, "ground_state": {"method": "r²SCAN", "program": "our DFT code", "energy_above_hull_meV_per_atom": 0, "magnetic_order": "none"}, "notes_on_the_results": {"notes": ["p-type limit: not settled, since the whole cell rearranged around interstitial F (+), which might pin first. The structures that did settle put it at 0.20 eV or more, counted from the valence-band top into the gap. With the Fermi level at that value, the AsF₆ vacancy (+) costs nothing. This is with chemical potentials, counted from the elements at 0 K, of −7.85 eV for K, −13.30 eV for As and 0.00 eV for F, in equilibrium with F₂ and solid AsF₅ from the Materials Project.", "In that growth, with the Fermi level at the valence-band top, the formation energies, in the order in which the donors would pin it, are −0.20 eV for the AsF₆ vacancy (+), 0.02 eV for the F vacancy (+) and 3.63 eV for As on K (2+). For interstitial K (+), interstitial As (5+), interstitial As (3+), K on F (2+), As on F (2+), As on F (4+) and As on K (+) there is only a rough estimate from PBEsol, by which each would pin the Fermi level later. Around the AsF₆ vacancy (+), its 2 nearest K (at first 3.58 Å away) move about 0.1 Å outwards, counted from where the ion's middle was.", "n-type limit: not settled, since a calculation gave no energy for the F vacancy (−), which might pin first. The structures that did settle put it at 1.09 eV or more, counted from the conduction-band bottom into the gap. With the Fermi level at that value, the K vacancy (−) costs nothing. This is with chemical potentials, counted from the elements at 0 K, of −3.13 eV for K, −1.66 eV for As and −2.72 eV for F, in equilibrium with solid K₂AsF₅ (structure by analogy) and solid KF from the Materials Project. The limit depends on how stable solid K₂AsF₅ really is, for which only a predicted structure was used.", "In that growth, with the Fermi level at the conduction-band bottom, the formation energies, in the order in which the acceptors would pin it, are −1.09 eV for the K vacancy (−), 1.07 eV for F on K (2−), 0.77 eV for interstitial F (−), 2.37 eV for F on K (−, spin 1/2), 11.41 eV for F on As (2−, spin 1) and 14.03 eV for F on As (−, spin 3/2). For the As vacancy (5−), F on As (4−), F on As (6−), F on As (3−), K on F (2−), As on F (2−) and As on F (4−) there is only a rough estimate from PBEsol, by which each would pin the Fermi level later. Around the K vacancy (−), its 12 nearest F (at first 2.85 to 2.92 Å away) move about 0.05 Å outwards.", "F on K (2+), F on K (+), F on As (2+), F on As (+), K on F (4+), As on F (6+), As on F (5+), As on K (4+) and As on K (3+) are left out, since each doesn't hold that charge here, and takes electrons from the valence band or from distant atoms. F on K (4−) and F on K (3−) are left out, since each doesn't hold that charge here, and gives electrons to the conduction band or to distant atoms. K on F (4−) is left out, since it gave no energy, so a limit may in truth lie deeper in the gap. Whether a defect holds a charge was tested only in PBEsol or r²SCAN, so a state that is left out might be held with the Fermi level between r²SCAN's band edge and HSE06's. One of the runs for each of F on As (2+), F on As (2−, spin 1) and F on As (6−) gave no usable energy, so a cheaper form may have been missed.", "Another form of this crystal is 2 meV per atom lower, so this one may be unstable to a distortion that this supercell can't hold."]}, "run_times": {"this_property": ["Our DFT code, r²SCAN single point (8 atoms, 100 k-points): 7 s on 4 vCPUs (AMD EPYC).", "Our DFT code, HSE06 single point (8 atoms, 54 k-points): 8 s on 16 vCPUs (AMD EPYC).", "Our DFT code, r²SCAN single point with band energies (8 atoms, 160 k-points, bands at 4 k-points): 10 s on 4 vCPUs (AMD EPYC).", "Our DFT code, r²SCAN DFPT Γ-point phonons, permittivity and Born charges with their ground state (8 atoms, 100 k-points, further k-points of its own for the field's response): 16 s on 16 vCPUs (AMD EPYC).", "pydefect, finite-size charge corrections, 66 runs: 2 to 3 s each on 4 vCPUs, summing to 2.5 min.", "Our DFT code, r²SCAN DFPT permittivity and Born charges with their ground state (8 atoms, 100 k-points, further k-points of its own for the field's response): 12 s on 4 vCPUs (Intel Xeon).", "Our DFT code, RPA@r²SCAN dielectric matrix at one q-point with its ground state (8 atoms, 2×2×2 k-mesh, 1,008 empty bands, 150 eV screening cutoff): 16 s on 16 vCPUs (Intel Xeon).", "Our DFT code, DD-RSH-CAM single point (8 atoms, 54 k-points): 8 s on 16 vCPUs (AMD EPYC).", "Its runs, timed or not, include those on the perfect crystal, and any on an element, but not those behind its hull of competing phases."]}}